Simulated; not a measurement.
{"formula": "Nb4BTe5", "space_group": "C2/m", "property": "orbital make-up of the electronic states", "method": {"name": "r²SCAN, with Löwdin's projections of the states", "program": "our DFT code", "known_error": "In our tests on 61 crystals, our DFT code and VASP agreed within 0.05 eV on a centre and 1 point on a share nine times in ten, but another choice of orbitals often changes a share by 10 to 60% of itself, and typically moves a centre by 0.1 eV, or by 0.3 for an early metal's d and 0.7 for a metal's p."}, "notes": ["Our DFT code projects the states on free atoms' orbitals, made orthogonal by Löwdin's method, and our own script averages over energy, so counts and shares are approximate.", "A shell's centre is the mean energy of the middle 80% of its filled states, over all its element's atoms, and its marks are the means around their 10% and 90% points. Its count includes its share of the bonds, so a formally empty shell has one too.", "Energies are from the Fermi level, and states are counted down to −17 eV. A shell may have gaps between its marks, so its centre is a mean and needn't be a level. Weight in a distant band can pull a mark far out, and the centre too.", "Densities of states are of both spins, and are converged to about 5%, except beside narrow peaks and in dips. Those at the Fermi level are averaged over about 0.1 eV, so beside a steep edge they take in its tail.", "The rest of the states lies in shells that aren't named, such as most elements' outer s, or in no orbital, as between the atoms. Most metals' empty p shells aren't projected on, so their neighbours' counts and shares take in part of that weight.", "These states are calculated without spin–orbit coupling, which would split Te 5p."], "structure": {"cell": {"a": 16.912, "b": 3.592, "c": 7.815, "beta": 103.06}, "sites": [["Nb", "4i", 0.1336, 0, 0.0688], ["Nb", "4i", 0.4963, 0, 0.1898], ["B", "2a", 0, 0, 0], ["Te", "2c", 0, 0, 0.5], ["Te", "4i", 0.327, 0, 0.1732], ["Te", "4i", 0.3402, 0, 0.6541]], "relaxed_in": "r²SCAN", "starting_structure": "a calculated one from the Alexandria database"}, "values": {"filled_shells": {"Nb 4d": {"electrons_per_atom": 4.2, "centre_eV": -2.73, "lower_mark_eV": -6.6, "upper_mark_eV": -0.7}, "B 2p": {"electrons_per_atom": 2.5, "centre_eV": -3.15, "lower_mark_eV": -4.8, "upper_mark_eV": -2.2}, "Te 5s": {"electrons_per_atom": 1.8, "centre_eV": -11.51, "lower_mark_eV": -12.4, "upper_mark_eV": -7.8}, "Te 5p": {"electrons_per_atom": 4.2, "centre_eV": -3.15, "lower_mark_eV": -5.2, "upper_mark_eV": -1.0}}, "states_at_the_fermi_level_per_eV_per_atom": 0.29, "mean_states_per_eV_per_atom_in_ranges_from_the_fermi_level": {"−1.5 to 0 eV": 0.49, "−0.3 to 0 eV": 0.38, "0 to 0.3 eV": 0.25, "0 to 1.5 eV": 0.62}, "shares_at_the_fermi_level_percent": {"Nb 4d": 65, "Te 5p": 29, "Te 5s": 1, "B 2p": 1, "the rest": 4}, "states_at_the_fermi_level_per_eV_per_atom_of_its_element": {"Nb 4d": 0.47, "B 2p": 0.03, "Te 5s": 0.007, "Te 5p": 0.16}}, "ground_state": {"method": "r²SCAN", "program": "our DFT code", "energy_above_hull_meV_per_atom": 42, "magnetic_order": "none"}, "notes_on_the_results": {"notes": ["Within 1.5 eV of the Fermi level the density of states, per eV and atom and averaged over about 0.1 eV, is highest (1.04) at +1.45 eV. Within 1.5 eV of the Fermi level it is lowest (0.24) at +0.15 eV."]}, "run_times": {"this_property": ["Our DFT code, r²SCAN single point with density of states (10 atoms, 500 k-points, 3,249-point k-mesh for the density of states): 90 s on 16 vCPUs (AMD EPYC)."]}}